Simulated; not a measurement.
{"formula": "Ce15B8N25", "space_group": "R-3c", "property": "a calculation that gave no result", "of": "the band gap in LAK, TASK, mTASK or HLE17, semilocal stand-ins for a hybrid", "method": {"name": "a meta-GGA made for gaps, starting from the crystal as relaxed in r²SCAN", "program": "VASP 6.6.1", "settings": {"functional": "TASK"}, "in_general": "Each meta-GGA is self-consistent on the ground state's structure and magnetic order, without spin–orbit coupling. Against measured gaps, our mean signed errors for s–p semiconductors and for insulators over 4.5 eV were: TASK +0.1 and −0.5 eV, mTASK +0.4 and +0.5, LAK −0.2 and −2.4, HLE17 −0.3 and −1.7, and r²SCAN −0.6 and −2.5. All were low for oxides with empty d shells, and TASK averaged −0.7 in oxides and fluorides. VASP gives the levels, and our own scripts find the band edges. Any check in GPAW calls Libxc through a wrapper of our own for LAK and HLE17, and makes some of its PAW files afresh."}, "notes": ["Its times may leave out other runs that it had begun."], "structure": {"cell": {"a": 14.226, "c": 20.911}, "sites": [["Ce", "18e", 0.1501, 0, 0.25], ["Ce", "36f", 0.0019, 0.2612, 0.8376], ["Ce", "36f", 0.0182, 0.1605, 0.0705], ["B", "12c", 0, 0, 0.1653], ["B", "36f", 0.0257, 0.4637, 0.6266], ["N", "6b", 0, 0, 0], ["N", "36f", -0.0006, 0.2074, 0.9541], ["N", "36f", 0.0083, 0.4834, 0.4218], ["N", "36f", 0.0191, 0.1096, 0.8328], ["N", "36f", 0.0488, 0.4549, 0.8216]], "relaxed_in": "r²SCAN", "starting_structure": "a measured one from the Crystallography Open Database"}, "notes_on_the_results": {"notes": ["It was stopped before it finished."]}, "run_times": {"this_calculation": ["VASP, TASK ground state and band-edge search, including its r²SCAN start, unfinished (96 atoms, 3×3×3 k-mesh, spin-polarised): 13 h on 60 vCPUs (AMD EPYC)."]}}